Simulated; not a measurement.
{"material": "amorphous Si₀.₉La₀.₁O₁.₄₂N₀.₃₅ on 4H-SiC", "family": "amorphous insulators on GaN and silicon carbide", "design": {"channel": "4H-SiC", "host": "Si", "guest": "La", "share": 0.1, "nitrogen": 0.2}, "what": "one periodic stack of amorphous Si₀.₉La₀.₁O₁.₄₂N₀.₃₅ and 4H-SiC(0001), with two interfaces", "formula": "La4C120H24N16O64Si155", "method": "Quenched from the melt with the learned potential PET-MAD, and partly relaxed in r²SCAN with the channel's inner planes held. The barriers use this stack's line-up, HSE06 edges for the channel, and dielectric-dependent PBE0 edges for the vibrating glass. The channel is two mirrored halves, whose backs are capped with hydrogen and face each other across a gap.", "check_against_measurements": {"summary": "Barriers for holes were compared with 18 photoemission values from three groups, mostly of simple oxides on GaN. A change of insulator within one group's values was 0.63 eV off, against 1.03 eV for predicting no change, but among the metal oxides alone it was hardly better than predicting no change. Barriers for electrons failed the same check (1.6 eV off, no better than no change), and oxynitrides, the interface's own dipole and the other properties are unchecked.", "properties": {"barrier for holes": {"bar": "missed, with an error in a change of 0.63 eV, where 0.5 was allowed and predicting no change gives 1.03", "least_change_taken_as_resolved": "0.65 eV"}}, "failed": {"barrier for electrons": "an error in a change of 1.63 eV, against a bar of 0.50 and 1.60 for predicting no change"}}, "known_limit": "Against 12 measured cases on GaN and SiC, ten of this method's conduction edges were within about 0.8 eV, as often high as low. MgO's was about 3 eV too low, and that of an oxide of Al and Ti 1.5 eV too high. So a change in the barrier for electrons between insulators was no better than predicting none.", "caveats": ["By our own rule, a cell is partly crystallised if its cations' strongest Bragg peak is over half a perfect crystal's. Glassy ones have 0.15 to 0.4 of it, and some lie between.", "The hybrid's gaps of these glasses can miss those of real films by about 2 eV either way. Silica's is 9.9 eV against a measured 8.9 (Afanas'ev and Stesmans, 2000), and MgO's barriers on GaN are 2.3 eV for holes and 0.1 for electrons, against a measured 1.2 and 2.8 (Supardan and colleagues, 2019)."], "against_photoemission": "This very pair wasn't compared. In the check's SiO₂ on 4H-SiC, the insulator's conduction edge over the channel's valence edge is 0.13 eV above one group's measured value, and the barrier for holes is 0.88 eV above one group's measured value. Nitrogen moves the valence edge, and this design may miss by another amount.", "quench_ps": 13.8, "partly_crystallised": false, "strongest_bragg_peak_of_the_cations": 0.199, "barriers_ev": {"electrons": 2.279, "holes": 1.555}, "r2scan_gap_at_one_k_point_ev": 1.694, "largest_force_left_ev_angstrom": 0.341, "structure_from_learned_potential": {"lattice_angstrom": [[9.228, 5.328, 0.0], [-9.228, 5.328, 0.0], [0.0, 0.0, 46.82]], "sites_fractional": [["Si", 0.9934, 0.5, 0.585], ["Si", 0.1634, 0.8448, 0.5849], ["Si", 0.9943, 0.0015, 0.5845], ["Si", 0.162, 0.3365, 0.5856], ["Si", 0.326, 0.6745, 0.587], ["Si", 0.3362, 0.1715, 0.5874], ["Si", 0.4994, 0.4982, 0.5857], ["Si", 0.6629, 0.8342, 0.5842], ["Si", 0.5013, 0.0025, 0.5841], ["Si", 0.6653, 0.33, 0.5865], ["Si", 0.8303, 0.6713, 0.5857], ["Si", 0.8306, 0.1651, 0.5842], ["C", 0.16, 0.6713, 0.573], ["C", 0.3332, 0.0052, 0.5721], ["C", 0.1661, 0.1692, 0.5737], ["C", 0.3316, 0.5048, 0.5743], ["C", 0.4955, 0.8318, 0.572], ["C", 0.499, 0.3331, 0.5722], ["C", 0.6628, 0.666, 0.572], ["C", 0.8295, 0.9993, 0.5705], ["C", 0.6665, 0.1678, 0.5707], ["C", 0.8293, 0.5029, 0.5732], ["C", 0.9957, 0.8357, 0.5712], ["C", 0.998, 0.3365, 0.5711], ["Si", 0.1654, 0.6674, 0.5319], ["Si", 0.3335, 0.0017, 0.5317], ["Si", 0.1668, 0.1671, 0.5321], ["Si", 0.3331, 0.5013, 0.5324], ["Si", 0.4991, 0.8326, 0.5315], ["Si", 0.4997, 0.3326, 0.5319], ["Si", 0.666, 0.6661, 0.5315], ["Si", 0.8326, 0.9998, 0.5309], ["Si", 0.6667, 0.1671, 0.5312], ["Si", 0.8325, 0.5004, 0.532], ["Si", 0.9991, 0.8334, 0.5312], ["Si", 0.9996, 0.3339, 0.5313], ["C", 0.1667, 0.5, 0.5182], ["C", 0.3333, 0.8333, 0.5182], ["C", 0.1667, 1.0, 0.5182], ["C", 0.3333, 0.3333, 0.5182], ["C", 0.5, 0.6667, 0.5182], ["C", 0.5, 0.1667, 0.5182], ["C", 0.6667, 0.5, 0.5182], ["C", 0.8333, 0.8333, 0.5182], ["C", 0.6667, 1.0, 0.5182], ["C", 0.8333, 0.3333, 0.5182], ["C", 0.0, 0.6667, 0.5182], ["C", 0.0, 0.1667, 0.5182], ["Si", 0.1667, 0.5, 0.4778], ["Si", 0.3333, 0.8333, 0.4778], ["Si", 0.1667, 1.0, 0.4778], ["Si", 0.3333, 0.3333, 0.4778], ["Si", 0.5, 0.6667, 0.4778], ["Si", 0.5, 0.1667, 0.4778], ["Si", 0.6667, 0.5, 0.4778], ["Si", 0.8333, 0.8333, 0.4778], ["Si", 0.6667, 1.0, 0.4778], ["Si", 0.8333, 0.3333, 0.4778], ["Si", 0.0, 0.6667, 0.4778], ["Si", 0.0, 0.1667, 0.4778], ["C", 0.1667, 0.6667, 0.4643], ["C", 0.3333, 0.0, 0.4643], ["C", 0.1667, 0.1667, 0.4643], ["C", 0.3333, 0.5, 0.4643], ["C", 0.5, 0.8333, 0.4643], ["C", 0.5, 0.3333, 0.4643], ["C", 0.6667, 0.6667, 0.4643], ["C", 0.8333, 0.0, 0.4643], ["C", 0.6667, 0.1667, 0.4643], ["C", 0.8333, 0.5, 0.4643], ["C", 0.0, 0.8333, 0.4643], ["C", 0.0, 0.3333, 0.4643], ["Si", 0.1667, 0.6667, 0.424], ["Si", 0.3333, 0.0, 0.424], ["Si", 0.1667, 0.1667, 0.424], ["Si", 0.3333, 0.5, 0.424], ["Si", 0.5, 0.8333, 0.424], ["Si", 0.5, 0.3333, 0.424], ["Si", 0.6667, 0.6667, 0.424], ["Si", 0.8333, 0.0, 0.424], ["Si", 0.6667, 0.1667, 0.424], ["Si", 0.8333, 0.5, 0.424], ["Si", 0.0, 0.8333, 0.424], ["Si", 0.0, 0.3333, 0.424], ["C", 1.0, 0.5, 0.4107], ["C", 0.1667, 0.8333, 0.4107], ["C", 0.0, 0.0, 0.4107], ["C", 0.1667, 0.3333, 0.4107], ["C", 0.3333, 0.6667, 0.4107], ["C", 0.3333, 0.1667, 0.4107], ["C", 0.5, 0.5, 0.4107], ["C", 0.6667, 0.8333, 0.4107], ["C", 0.5, 1.0, 0.4107], ["C", 0.6667, 0.3333, 0.4107], ["C", 0.8333, 0.6667, 0.4107], ["C", 0.8333, 0.1667, 0.4107], ["Si", 1.0, 0.5, 0.3702], ["Si", 0.1667, 0.8333, 0.3702], ["Si", 0.0, 0.0, 0.3702], ["Si", 0.1667, 0.3333, 0.3702], ["Si", 0.3333, 0.6667, 0.3702], ["Si", 0.3333, 0.1667, 0.3702], ["Si", 0.5, 0.5, 0.3702], ["Si", 0.6667, 0.8333, 0.3702], ["Si", 0.5, 1.0, 0.3702], ["Si", 0.6667, 0.3333, 0.3702], ["Si", 0.8333, 0.6667, 0.3702], ["Si", 0.8333, 0.1667, 0.3702], ["C", 0.1667, 0.6667, 0.3567], ["C", 0.3333, 0.0, 0.3567], ["C", 0.1667, 0.1667, 0.3567], ["C", 0.3333, 0.5, 0.3567], ["C", 0.5, 0.8333, 0.3567], ["C", 0.5, 0.3333, 0.3567], ["C", 0.6667, 0.6667, 0.3567], ["C", 0.8333, 0.0, 0.3567], ["C", 0.6667, 0.1667, 0.3567], ["C", 0.8333, 0.5, 0.3567], ["C", 0.0, 0.8333, 0.3567], ["C", 0.0, 0.3333, 0.3567], ["H", 0.1667, 0.6667, 0.3339], ["H", 0.3333, 0.0, 0.3339], ["H", 0.1667, 0.1667, 0.3339], ["H", 0.3333, 0.5, 0.3339], ["H", 0.5, 0.8333, 0.3339], ["H", 0.5, 0.3333, 0.3339], ["H", 0.6667, 0.6667, 0.3339], ["H", 0.8333, 0.0, 0.3339], ["H", 0.6667, 0.1667, 0.3339], ["H", 0.8333, 0.5, 0.3339], ["H", 0.0, 0.8333, 0.3339], ["H", 0.0, 0.3333, 0.3339], ["Si", 0.9939, 0.496, 0.001], ["Si", 0.1682, 0.842, 0.0011], ["Si", 0.9948, 0.9962, 0.0008], ["Si", 0.162, 0.3355, 0.999], ["Si", 0.3351, 0.6709, 0.9992], ["Si", 0.3343, 0.1709, 0.0013], ["Si", 0.5014, 0.5096, 0.998], ["Si", 0.6654, 0.837, 0.0007], ["Si", 0.4937, 0.0017, 0.9999], ["Si", 0.6663, 0.3402, 0.0006], ["Si", 0.838, 0.6678, 0.0007], ["Si", 0.8334, 0.1661, 0.0013], ["C", 0.1647, 0.6672, 0.0113], ["C", 0.3337, 0.0044, 0.0154], ["C", 0.1636, 0.1687, 0.0122], ["C", 0.3313, 0.5012, 0.0122], ["C", 0.4982, 0.8363, 0.0136], ["C", 0.5, 0.3412, 0.0128], ["C", 0.6687, 0.6698, 0.0128], ["C", 0.8312, 0.0013, 0.0143], ["C", 0.6657, 0.169, 0.0118], ["C", 0.8332, 0.5009, 0.0149], ["C", 0.9996, 0.8344, 0.015], ["C", 0.998, 0.3333, 0.0141], ["Si", 0.1665, 0.6667, 0.0533], ["Si", 0.3333, 0.0005, 0.0546], ["Si", 0.166, 0.1671, 0.0534], ["Si", 0.3331, 0.4999, 0.0533], ["Si", 0.4994, 0.8338, 0.0539], ["Si", 0.5002, 0.3355, 0.0536], ["Si", 0.6669, 0.6669, 0.0535], ["Si", 0.8328, 0.9999, 0.0544], ["Si", 0.6663, 0.1669, 0.0535], ["Si", 0.8335, 0.5003, 0.0545], ["Si", 0.9999, 0.8335, 0.0545], ["Si", 0.9997, 0.3332, 0.0543], ["C", 0.1667, 0.5, 0.0671], ["C", 0.3333, 0.8333, 0.0671], ["C", 0.1667, 1.0, 0.0671], ["C", 0.3333, 0.3333, 0.0671], ["C", 0.5, 0.6667, 0.0671], ["C", 0.5, 0.1667, 0.0671], ["C", 0.6667, 0.5, 0.0671], ["C", 0.8333, 0.8333, 0.0671], ["C", 0.6667, 1.0, 0.0671], ["C", 0.8333, 0.3333, 0.0671], ["C", 0.0, 0.6667, 0.0671], ["C", 0.0, 0.1667, 0.0671], ["Si", 0.1667, 0.5, 0.1076], ["Si", 0.3333, 0.8333, 0.1076], ["Si", 0.1667, 1.0, 0.1076], ["Si", 0.3333, 0.3333, 0.1076], ["Si", 0.5, 0.6667, 0.1076], ["Si", 0.5, 0.1667, 0.1076], ["Si", 0.6667, 0.5, 0.1076], ["Si", 0.8333, 0.8333, 0.1076], ["Si", 0.6667, 1.0, 0.1076], ["Si", 0.8333, 0.3333, 0.1076], ["Si", 0.0, 0.6667, 0.1076], ["Si", 0.0, 0.1667, 0.1076], ["C", 0.1667, 0.6667, 0.121], ["C", 0.3333, 0.0, 0.121], ["C", 0.1667, 0.1667, 0.121], ["C", 0.3333, 0.5, 0.121], ["C", 0.5, 0.8333, 0.121], ["C", 0.5, 0.3333, 0.121], ["C", 0.6667, 0.6667, 0.121], ["C", 0.8333, 0.0, 0.121], ["C", 0.6667, 0.1667, 0.121], ["C", 0.8333, 0.5, 0.121], ["C", 0.0, 0.8333, 0.121], ["C", 0.0, 0.3333, 0.121], ["Si", 0.1667, 0.6667, 0.1613], ["Si", 0.3333, 0.0, 0.1613], ["Si", 0.1667, 0.1667, 0.1613], ["Si", 0.3333, 0.5, 0.1613], ["Si", 0.5, 0.8333, 0.1613], ["Si", 0.5, 0.3333, 0.1613], ["Si", 0.6667, 0.6667, 0.1613], ["Si", 0.8333, 0.0, 0.1613], ["Si", 0.6667, 0.1667, 0.1613], ["Si", 0.8333, 0.5, 0.1613], ["Si", 0.0, 0.8333, 0.1613], ["Si", 0.0, 0.3333, 0.1613], ["C", 1.0, 0.5, 0.1747], ["C", 0.1667, 0.8333, 0.1747], ["C", 0.0, 0.0, 0.1747], ["C", 0.1667, 0.3333, 0.1747], ["C", 0.3333, 0.6667, 0.1747], ["C", 0.3333, 0.1667, 0.1747], ["C", 0.5, 0.5, 0.1747], ["C", 0.6667, 0.8333, 0.1747], ["C", 0.5, 1.0, 0.1747], ["C", 0.6667, 0.3333, 0.1747], ["C", 0.8333, 0.6667, 0.1747], ["C", 0.8333, 0.1667, 0.1747], ["Si", 1.0, 0.5, 0.2151], ["Si", 0.1667, 0.8333, 0.2151], ["Si", 0.0, 0.0, 0.2151], ["Si", 0.1667, 0.3333, 0.2151], ["Si", 0.3333, 0.6667, 0.2151], ["Si", 0.3333, 0.1667, 0.2151], ["Si", 0.5, 0.5, 0.2151], ["Si", 0.6667, 0.8333, 0.2151], ["Si", 0.5, 1.0, 0.2151], ["Si", 0.6667, 0.3333, 0.2151], ["Si", 0.8333, 0.6667, 0.2151], ["Si", 0.8333, 0.1667, 0.2151], ["C", 0.1667, 0.6667, 0.2286], ["C", 0.3333, 0.0, 0.2286], ["C", 0.1667, 0.1667, 0.2286], ["C", 0.3333, 0.5, 0.2286], ["C", 0.5, 0.8333, 0.2286], ["C", 0.5, 0.3333, 0.2286], ["C", 0.6667, 0.6667, 0.2286], ["C", 0.8333, 0.0, 0.2286], ["C", 0.6667, 0.1667, 0.2286], ["C", 0.8333, 0.5, 0.2286], ["C", 0.0, 0.8333, 0.2286], ["C", 0.0, 0.3333, 0.2286], ["H", 0.1667, 0.6667, 0.2514], ["H", 0.3333, 0.0, 0.2514], ["H", 0.1667, 0.1667, 0.2514], ["H", 0.3333, 0.5, 0.2514], ["H", 0.5, 0.8333, 0.2514], ["H", 0.5, 0.3333, 0.2514], ["H", 0.6667, 0.6667, 0.2514], ["H", 0.8333, 0.0, 0.2514], ["H", 0.6667, 0.1667, 0.2514], ["H", 0.8333, 0.5, 0.2514], ["H", 0.0, 0.8333, 0.2514], ["H", 0.0, 0.3333, 0.2514], ["O", 0.6487, 0.4903, 0.717], ["O", 0.4597, 0.6216, 0.711], ["O", 0.8204, 0.8629, 0.6661], ["Si", 0.266, 0.7423, 0.6518], ["N", 0.3275, 0.0486, 0.9167], ["N", 0.9742, 0.3318, 0.9127], ["Si", 0.4325, 0.3482, 0.6441], ["Si", 0.3325, 0.0211, 0.9508], ["N", 0.3474, 0.6831, 0.6753], ["Si", 0.9579, 0.4954, 0.6593], ["O", 0.4543, 0.0304, 0.7474], ["N", 0.8716, 0.663, 0.9643], ["Si", 0.8237, 0.9813, 0.9491], ["Si", 0.662, 0.3921, 0.6924], ["N", 0.81, 0.476, 0.9139], ["O", 0.0348, 0.9174, 0.7802], ["O", 0.5234, 0.5749, 0.8685], ["Si", 0.5087, 0.695, 0.9494], ["Si", 0.6671, 0.6262, 0.736], ["Si", 0.4264, 0.4648, 0.7861], ["N", 0.3436, 0.1775, 0.6262], ["O", 0.5476, 0.5551, 0.762], ["O", 0.3366, 0.7612, 0.7308], ["La", 0.1297, 0.602, 0.8362], ["O", 0.9309, 0.7894, 0.8461], ["Si", 0.8412, 0.8969, 0.6995], ["O", 0.6569, 0.87, 0.8708], ["N", 0.0214, 0.2529, 0.7503], ["O", 0.6806, 0.835, 0.6193], ["O", 0.131, 0.1007, 0.8963], ["O", 0.9901, 0.9106, 0.7107], ["Si", 0.163, 0.9676, 0.9015], ["O", 0.5582, 0.9482, 0.7037], ["Si", 0.1026, 0.3423, 0.7817], ["O", 0.1662, 0.8755, 0.8741], ["O", 0.8309, 0.6987, 0.6211], ["O", 0.4932, 0.6936, 0.9152], ["O", 0.2078, 0.177, 0.7214], ["N", 0.1858, 0.836, 0.8198], ["O", 0.9818, 0.4727, 0.6211], ["O", 0.2416, 0.9448, 0.7154], ["O", 0.5078, 0.9982, 0.618], ["O", 0.1767, 0.7946, 0.7635], ["O", 0.4132, 0.5699, 0.8106], ["Si", 0.8242, 0.683, 0.8211], ["Si", 0.8567, 0.3723, 0.8958], ["Si", 0.2986, 0.8836, 0.7405], ["O", 0.4899, 0.2982, 0.8603], ["O", 0.0935, 0.6598, 0.6613], ["O", 0.7053, 0.7679, 0.7157], ["Si", 0.5905, 0.0887, 0.7256], ["O", 0.1186, 0.2363, 0.8031], ["La", 0.9026, 0.0554, 0.8698], ["N", 0.1469, 0.0725, 0.8397], ["O", 0.3473, 0.1693, 0.9669], ["O", 0.4662, 0.0035, 0.9654], ["O", 0.8577, 0.1581, 0.9647], ["N", 0.9612, 0.9623, 0.9649], ["O", 0.6822, 0.3712, 0.9663], ["O", 0.9728, 0.9827, 0.6196], ["Si", 0.1168, 0.907, 0.8432], ["Si", 0.2554, 0.0077, 0.6431], ["O", 0.1809, 0.0453, 0.6701], ["O", 0.1434, 0.3398, 0.6208], ["Si", 0.5256, 0.7238, 0.8803], ["O", 0.5025, 0.4776, 0.6207], ["N", 0.1716, 0.8752, 0.9654], ["O", 0.2737, 0.4004, 0.7633], ["O", 0.6681, 0.3184, 0.6206], ["La", 0.3669, 0.2956, 0.8968], ["O", 0.3031, 0.6945, 0.6214], ["Si", 0.8631, 0.8494, 0.7744], ["O", 0.9333, 0.6525, 0.8001], ["Si", 0.3361, 0.5218, 0.6862], ["O", 0.7306, 0.1368, 0.7451], ["N", 0.9597, 0.3444, 0.6672], ["O", 0.7229, 0.2228, 0.8803], ["Si", 0.8617, 0.1043, 0.7417], ["N", 0.2548, 0.3643, 0.8526], ["O", 0.9592, 0.4532, 0.965], ["Si", 0.0038, 0.8334, 0.9517], ["O", 0.817, 0.486, 0.6762], ["O", 0.6675, 0.2849, 0.8249], ["O", 0.1349, 0.3418, 0.9639], ["O", 0.6298, 0.2319, 0.7056], ["O", 0.8542, 0.1866, 0.8354], ["Si", 0.8188, 0.4976, 0.9478], ["O", 0.3624, 0.6817, 0.9645], ["Si", 0.1792, 0.305, 0.7323], ["Si", 0.9878, 0.3102, 0.6338], ["O", 0.9114, 0.4384, 0.8607], ["O", 0.8572, 0.0523, 0.7086], ["O", 0.3536, 0.4131, 0.6652], ["O", 0.8289, 0.0013, 0.9166], ["O", 0.0166, 0.8409, 0.918], ["Si", 0.827, 0.8437, 0.6322], ["O", 0.507, 0.547, 0.9629], ["O", 0.5362, 0.333, 0.6683], ["O", 0.8286, 0.9697, 0.7623], ["O", 0.2036, 0.4157, 0.7073], ["N", 0.4157, 0.3255, 0.807], ["Si", 0.1576, 0.0237, 0.7042], ["O", 0.8168, 0.7084, 0.754], ["O", 0.3673, 0.6666, 0.8607], ["N", 0.8438, 0.1661, 0.6202], ["O", 0.6825, 0.5314, 0.8281], ["O", 0.0922, 0.4725, 0.7945], ["N", 0.6613, 0.8455, 0.9636], ["La", 0.6567, 0.1407, 0.6504], ["Si", 0.3869, 0.5308, 0.8457], ["Si", 0.2328, 0.2377, 0.8272], ["O", 0.1621, 0.8811, 0.6195], ["Si", 0.9914, 0.3259, 0.9468], ["O", 0.3276, 0.9168, 0.6589], ["Si", 0.4418, 0.7682, 0.7054], ["Si", 0.7784, 0.271, 0.847], ["O", 0.7736, 0.784, 0.8037], ["Si", 0.0876, 0.8035, 0.7903], ["Si", 0.563, 0.3563, 0.8298]]}, "structure_after_r2scan": {"lattice_angstrom": [[9.228, 5.328, 0.0], [-9.228, 5.328, 0.0], [0.0, 0.0, 46.82]], "sites_fractional": [["Si", 0.9967, 0.4985, 0.5851], ["Si", 0.1669, 0.8428, 0.5847], ["Si", 0.9974, 0.9999, 0.5842], ["Si", 0.1656, 0.3345, 0.5849], ["Si", 0.3296, 0.6724, 0.5865], ["Si", 0.3393, 0.1693, 0.5868], ["Si", 0.5025, 0.4963, 0.5855], ["Si", 0.6667, 0.8329, 0.5844], ["Si", 0.5042, 0.0011, 0.5836], ["Si", 0.6676, 0.3294, 0.5861], ["Si", 0.8335, 0.6697, 0.5853], ["Si", 0.834, 0.1642, 0.5842], ["C", 0.1628, 0.6696, 0.573], ["C", 0.336, 0.0032, 0.5717], ["C", 0.1687, 0.1675, 0.5733], ["C", 0.3349, 0.5035, 0.574], ["C", 0.499, 0.8307, 0.5719], ["C", 0.5013, 0.332, 0.5717], ["C", 0.6652, 0.6647, 0.572], ["C", 0.8321, 0.9982, 0.5704], ["C", 0.6693, 0.1671, 0.5706], ["C", 0.8326, 0.5017, 0.573], ["C", 0.9992, 0.8345, 0.571], ["C", 0.001, 0.3355, 0.5709], ["Si", 0.1656, 0.6671, 0.5319], ["Si", 0.3339, 0.0013, 0.5315], ["Si", 0.1672, 0.1666, 0.532], ["Si", 0.3339, 0.5011, 0.5323], ["Si", 0.4999, 0.8323, 0.5316], ["Si", 0.5, 0.3323, 0.5317], ["Si", 0.6662, 0.6659, 0.5316], ["Si", 0.8327, 0.9995, 0.531], ["Si", 0.6672, 0.1669, 0.5312], ["Si", 0.833, 0.5003, 0.532], ["Si", 0.9996, 0.8331, 0.5312], ["Si", 0.9999, 0.3337, 0.5312], ["C", 0.1667, 0.5, 0.5182], ["C", 0.3333, 0.8333, 0.5182], ["C", 0.1667, 1.0, 0.5182], ["C", 0.3333, 0.3333, 0.5182], ["C", 0.5, 0.6667, 0.5182], ["C", 0.5, 0.1667, 0.5182], ["C", 0.6667, 0.5, 0.5182], ["C", 0.8333, 0.8333, 0.5182], ["C", 0.6667, 1.0, 0.5182], ["C", 0.8333, 0.3333, 0.5182], ["C", 0.0, 0.6667, 0.5182], ["C", 0.0, 0.1667, 0.5182], ["Si", 0.1667, 0.5, 0.4778], ["Si", 0.3333, 0.8333, 0.4778], ["Si", 0.1667, 1.0, 0.4778], ["Si", 0.3333, 0.3333, 0.4778], ["Si", 0.5, 0.6667, 0.4778], ["Si", 0.5, 0.1667, 0.4778], ["Si", 0.6667, 0.5, 0.4778], ["Si", 0.8333, 0.8333, 0.4778], ["Si", 0.6667, 1.0, 0.4778], ["Si", 0.8333, 0.3333, 0.4778], ["Si", 0.0, 0.6667, 0.4778], ["Si", 0.0, 0.1667, 0.4778], ["C", 0.1667, 0.6667, 0.4643], ["C", 0.3333, 0.0, 0.4643], ["C", 0.1667, 0.1667, 0.4643], ["C", 0.3333, 0.5, 0.4643], ["C", 0.5, 0.8333, 0.4643], ["C", 0.5, 0.3333, 0.4643], ["C", 0.6667, 0.6667, 0.4643], ["C", 0.8333, 0.0, 0.4643], ["C", 0.6667, 0.1667, 0.4643], ["C", 0.8333, 0.5, 0.4643], ["C", 0.0, 0.8333, 0.4643], ["C", 0.0, 0.3333, 0.4643], ["Si", 0.1667, 0.6667, 0.424], ["Si", 0.3333, 0.0, 0.424], ["Si", 0.1667, 0.1667, 0.424], ["Si", 0.3333, 0.5, 0.424], ["Si", 0.5, 0.8333, 0.424], ["Si", 0.5, 0.3333, 0.424], ["Si", 0.6667, 0.6667, 0.424], ["Si", 0.8333, 0.0, 0.424], ["Si", 0.6667, 0.1667, 0.424], ["Si", 0.8333, 0.5, 0.424], ["Si", 0.0, 0.8333, 0.424], ["Si", 0.0, 0.3333, 0.424], ["C", 1.0, 0.5, 0.4107], ["C", 0.1667, 0.8333, 0.4107], ["C", 0.0, 0.0, 0.4107], ["C", 0.1667, 0.3333, 0.4107], ["C", 0.3333, 0.6667, 0.4107], ["C", 0.3333, 0.1667, 0.4107], ["C", 0.5, 0.5, 0.4107], ["C", 0.6667, 0.8333, 0.4107], ["C", 0.5, 1.0, 0.4107], ["C", 0.6667, 0.3333, 0.4107], ["C", 0.8333, 0.6667, 0.4107], ["C", 0.8333, 0.1667, 0.4107], ["Si", 1.0, 0.5, 0.3702], ["Si", 0.1667, 0.8333, 0.3702], ["Si", 0.0, 0.0, 0.3702], ["Si", 0.1667, 0.3333, 0.3702], ["Si", 0.3333, 0.6667, 0.3702], ["Si", 0.3333, 0.1667, 0.3702], ["Si", 0.5, 0.5, 0.3702], ["Si", 0.6667, 0.8333, 0.3702], ["Si", 0.5, 1.0, 0.3702], ["Si", 0.6667, 0.3333, 0.3702], ["Si", 0.8333, 0.6667, 0.3702], ["Si", 0.8333, 0.1667, 0.3702], ["C", 0.1667, 0.6667, 0.3567], ["C", 0.3333, 0.0, 0.3567], ["C", 0.1667, 0.1667, 0.3567], ["C", 0.3333, 0.5, 0.3567], ["C", 0.5, 0.8333, 0.3567], ["C", 0.5, 0.3333, 0.3567], ["C", 0.6667, 0.6667, 0.3567], ["C", 0.8333, 0.0, 0.3567], ["C", 0.6667, 0.1667, 0.3567], ["C", 0.8333, 0.5, 0.3567], ["C", 0.0, 0.8333, 0.3567], ["C", 0.0, 0.3333, 0.3567], ["H", 0.1667, 0.6667, 0.3339], ["H", 0.3333, 0.0, 0.3339], ["H", 0.1667, 0.1667, 0.3339], ["H", 0.3333, 0.5, 0.3339], ["H", 0.5, 0.8333, 0.3339], ["H", 0.5, 0.3333, 0.3339], ["H", 0.6667, 0.6667, 0.3339], ["H", 0.8333, 0.0, 0.3339], ["H", 0.6667, 0.1667, 0.3339], ["H", 0.8333, 0.5, 0.3339], ["H", 0.0, 0.8333, 0.3339], ["H", 0.0, 0.3333, 0.3339], ["Si", 0.9945, 0.4926, 0.0009], ["Si", 0.1676, 0.8374, 0.0011], ["Si", 0.9957, 0.9922, 0.0001], ["Si", 0.1635, 0.3331, 0.9994], ["Si", 0.3359, 0.6678, 0.9989], ["Si", 0.3344, 0.167, 0.0005], ["Si", 0.5017, 0.5064, 0.9984], ["Si", 0.6653, 0.8336, 0.001], ["Si", 0.4938, 0.9981, 0.9998], ["Si", 0.6661, 0.3361, 0.0001], ["Si", 0.8368, 0.6624, 0.0004], ["Si", 0.8342, 0.1632, 0.0013], ["C", 0.1653, 0.6639, 0.0113], ["C", 0.3335, 0.0013, 0.0153], ["C", 0.1643, 0.1654, 0.0119], ["C", 0.3319, 0.499, 0.0124], ["C", 0.4982, 0.8336, 0.0137], ["C", 0.4998, 0.3374, 0.0125], ["C", 0.6693, 0.667, 0.013], ["C", 0.8324, 0.9986, 0.0142], ["C", 0.666, 0.1659, 0.0117], ["C", 0.8328, 0.4967, 0.0147], ["C", 0.9989, 0.8303, 0.0148], ["C", 0.9984, 0.3305, 0.0143], ["Si", 0.1665, 0.666, 0.0531], ["Si", 0.3333, 0.0001, 0.0544], ["Si", 0.1661, 0.1663, 0.0532], ["Si", 0.3332, 0.4996, 0.0532], ["Si", 0.4993, 0.8333, 0.0537], ["Si", 0.5, 0.3348, 0.0533], ["Si", 0.6672, 0.6664, 0.0535], ["Si", 0.833, 0.9994, 0.0542], ["Si", 0.6664, 0.1663, 0.0533], ["Si", 0.8333, 0.4996, 0.0543], ["Si", 0.9996, 0.8329, 0.0543], ["Si", 0.9996, 0.3328, 0.0543], ["C", 0.1667, 0.5, 0.0671], ["C", 0.3333, 0.8333, 0.0671], ["C", 0.1667, 1.0, 0.0671], ["C", 0.3333, 0.3333, 0.0671], ["C", 0.5, 0.6667, 0.0671], ["C", 0.5, 0.1667, 0.0671], ["C", 0.6667, 0.5, 0.0671], ["C", 0.8333, 0.8333, 0.0671], ["C", 0.6667, 1.0, 0.0671], ["C", 0.8333, 0.3333, 0.0671], ["C", 0.0, 0.6667, 0.0671], ["C", 0.0, 0.1667, 0.0671], ["Si", 0.1667, 0.5, 0.1076], ["Si", 0.3333, 0.8333, 0.1076], ["Si", 0.1667, 1.0, 0.1076], ["Si", 0.3333, 0.3333, 0.1076], ["Si", 0.5, 0.6667, 0.1076], ["Si", 0.5, 0.1667, 0.1076], ["Si", 0.6667, 0.5, 0.1076], ["Si", 0.8333, 0.8333, 0.1076], ["Si", 0.6667, 1.0, 0.1076], ["Si", 0.8333, 0.3333, 0.1076], ["Si", 0.0, 0.6667, 0.1076], ["Si", 0.0, 0.1667, 0.1076], ["C", 0.1667, 0.6667, 0.121], ["C", 0.3333, 0.0, 0.121], ["C", 0.1667, 0.1667, 0.121], ["C", 0.3333, 0.5, 0.121], ["C", 0.5, 0.8333, 0.121], ["C", 0.5, 0.3333, 0.121], ["C", 0.6667, 0.6667, 0.121], ["C", 0.8333, 0.0, 0.121], ["C", 0.6667, 0.1667, 0.121], ["C", 0.8333, 0.5, 0.121], ["C", 0.0, 0.8333, 0.121], ["C", 0.0, 0.3333, 0.121], ["Si", 0.1667, 0.6667, 0.1613], ["Si", 0.3333, 0.0, 0.1613], ["Si", 0.1667, 0.1667, 0.1613], ["Si", 0.3333, 0.5, 0.1613], ["Si", 0.5, 0.8333, 0.1613], ["Si", 0.5, 0.3333, 0.1613], ["Si", 0.6667, 0.6667, 0.1613], ["Si", 0.8333, 0.0, 0.1613], ["Si", 0.6667, 0.1667, 0.1613], ["Si", 0.8333, 0.5, 0.1613], ["Si", 0.0, 0.8333, 0.1613], ["Si", 0.0, 0.3333, 0.1613], ["C", 1.0, 0.5, 0.1747], ["C", 0.1667, 0.8333, 0.1747], ["C", 0.0, 0.0, 0.1747], ["C", 0.1667, 0.3333, 0.1747], ["C", 0.3333, 0.6667, 0.1747], ["C", 0.3333, 0.1667, 0.1747], ["C", 0.5, 0.5, 0.1747], ["C", 0.6667, 0.8333, 0.1747], ["C", 0.5, 1.0, 0.1747], ["C", 0.6667, 0.3333, 0.1747], ["C", 0.8333, 0.6667, 0.1747], ["C", 0.8333, 0.1667, 0.1747], ["Si", 1.0, 0.5, 0.2151], ["Si", 0.1667, 0.8333, 0.2151], ["Si", 0.0, 0.0, 0.2151], ["Si", 0.1667, 0.3333, 0.2151], ["Si", 0.3333, 0.6667, 0.2151], ["Si", 0.3333, 0.1667, 0.2151], ["Si", 0.5, 0.5, 0.2151], ["Si", 0.6667, 0.8333, 0.2151], ["Si", 0.5, 1.0, 0.2151], ["Si", 0.6667, 0.3333, 0.2151], ["Si", 0.8333, 0.6667, 0.2151], ["Si", 0.8333, 0.1667, 0.2151], ["C", 0.1667, 0.6667, 0.2286], ["C", 0.3333, 0.0, 0.2286], ["C", 0.1667, 0.1667, 0.2286], ["C", 0.3333, 0.5, 0.2286], ["C", 0.5, 0.8333, 0.2286], ["C", 0.5, 0.3333, 0.2286], ["C", 0.6667, 0.6667, 0.2286], ["C", 0.8333, 0.0, 0.2286], ["C", 0.6667, 0.1667, 0.2286], ["C", 0.8333, 0.5, 0.2286], ["C", 0.0, 0.8333, 0.2286], ["C", 0.0, 0.3333, 0.2286], ["H", 0.1667, 0.6667, 0.2514], ["H", 0.3333, 0.0, 0.2514], ["H", 0.1667, 0.1667, 0.2514], ["H", 0.3333, 0.5, 0.2514], ["H", 0.5, 0.8333, 0.2514], ["H", 0.5, 0.3333, 0.2514], ["H", 0.6667, 0.6667, 0.2514], ["H", 0.8333, 0.0, 0.2514], ["H", 0.6667, 0.1667, 0.2514], ["H", 0.8333, 0.5, 0.2514], ["H", 0.0, 0.8333, 0.2514], ["H", 0.0, 0.3333, 0.2514], ["O", 0.6758, 0.4858, 0.7168], ["O", 0.4931, 0.6238, 0.7066], ["O", 0.8363, 0.8578, 0.6662], ["Si", 0.2774, 0.7374, 0.6518], ["N", 0.3208, 0.0237, 0.9165], ["N", 0.9906, 0.3264, 0.9128], ["Si", 0.4442, 0.3428, 0.6436], ["Si", 0.3299, 0.0101, 0.9509], ["N", 0.36, 0.6778, 0.6745], ["Si", 0.9736, 0.4927, 0.6588], ["O", 0.4873, 0.0272, 0.7463], ["N", 0.8697, 0.6533, 0.964], ["Si", 0.8227, 0.9758, 0.9496], ["Si", 0.678, 0.3855, 0.6917], ["N", 0.8148, 0.4587, 0.9137], ["O", 0.0733, 0.9133, 0.78], ["O", 0.5554, 0.5713, 0.8691], ["Si", 0.5113, 0.69, 0.9496], ["Si", 0.7052, 0.6257, 0.736], ["Si", 0.4681, 0.4671, 0.7855], ["N", 0.3529, 0.1737, 0.6254], ["O", 0.5819, 0.5611, 0.7607], ["O", 0.3723, 0.7603, 0.7299], ["La", 0.16, 0.5909, 0.8375], ["O", 0.9796, 0.8127, 0.8425], ["Si", 0.8703, 0.8941, 0.6995], ["O", 0.6736, 0.8601, 0.8698], ["N", 0.0554, 0.246, 0.7515], ["O", 0.6875, 0.8336, 0.6197], ["O", 0.118, 0.0556, 0.8914], ["O", 0.0182, 0.9019, 0.7096], ["Si", 0.1583, 0.9328, 0.9006], ["O", 0.5877, 0.947, 0.7011], ["Si", 0.1369, 0.3204, 0.784], ["O", 0.1796, 0.8422, 0.8745], ["O", 0.8364, 0.6964, 0.6206], ["O", 0.5066, 0.6893, 0.9152], ["O", 0.238, 0.1733, 0.7214], ["N", 0.2243, 0.8236, 0.8193], ["O", 0.9874, 0.4695, 0.621], ["O", 0.272, 0.9412, 0.7149], ["O", 0.5118, 0.9974, 0.6175], ["O", 0.2117, 0.7899, 0.7629], ["O", 0.4577, 0.5714, 0.8103], ["Si", 0.8667, 0.6893, 0.8205], ["Si", 0.8717, 0.3632, 0.8957], ["Si", 0.3316, 0.8804, 0.7398], ["O", 0.5474, 0.3054, 0.8589], ["O", 0.1051, 0.6583, 0.6609], ["O", 0.7366, 0.7663, 0.7164], ["Si", 0.6215, 0.0848, 0.7243], ["O", 0.159, 0.2056, 0.802], ["La", 0.9072, 0.0498, 0.8718], ["N", 0.2516, 0.0829, 0.8413], ["O", 0.3461, 0.1599, 0.9661], ["O", 0.4654, 0.9963, 0.9654], ["O", 0.8613, 0.1543, 0.9648], ["N", 0.9607, 0.9543, 0.964], ["O", 0.6819, 0.3637, 0.9658], ["O", 0.9773, 0.9809, 0.6192], ["Si", 0.1706, 0.9058, 0.8431], ["Si", 0.2687, 0.0043, 0.6426], ["O", 0.2044, 0.0462, 0.6703], ["O", 0.1497, 0.3343, 0.62], ["Si", 0.5465, 0.7138, 0.8808], ["O", 0.5097, 0.4737, 0.6203], ["N", 0.1692, 0.8674, 0.9654], ["O", 0.3096, 0.3919, 0.7642], ["O", 0.6693, 0.3172, 0.6201], ["La", 0.3761, 0.2512, 0.8893], ["O", 0.3095, 0.69, 0.6209], ["Si", 0.9021, 0.8459, 0.7734], ["O", 0.9697, 0.6501, 0.7996], ["Si", 0.354, 0.518, 0.6855], ["O", 0.7633, 0.1323, 0.7432], ["N", 0.9827, 0.3465, 0.6673], ["O", 0.7511, 0.212, 0.8779], ["Si", 0.8963, 0.1011, 0.7414], ["N", 0.2949, 0.3564, 0.8492], ["O", 0.9605, 0.4473, 0.9649], ["Si", 0.0017, 0.8222, 0.9515], ["O", 0.827, 0.4775, 0.6737], ["O", 0.7165, 0.2919, 0.8216], ["O", 0.1392, 0.3397, 0.9645], ["O", 0.6516, 0.2261, 0.7042], ["O", 0.8995, 0.1943, 0.8343], ["Si", 0.8205, 0.4874, 0.9473], ["O", 0.364, 0.6771, 0.9641], ["Si", 0.2128, 0.3025, 0.7334], ["Si", 0.9973, 0.3039, 0.6341], ["O", 0.9368, 0.4369, 0.8614], ["O", 0.8948, 0.053, 0.708], ["O", 0.3607, 0.4035, 0.6643], ["O", 0.824, 0.9975, 0.9172], ["O", 0.0127, 0.8127, 0.9177], ["Si", 0.8345, 0.8407, 0.6323], ["O", 0.5097, 0.5442, 0.9635], ["O", 0.5463, 0.327, 0.6687], ["O", 0.8648, 0.9642, 0.7611], ["O", 0.2343, 0.4159, 0.7091], ["N", 0.4669, 0.3298, 0.8049], ["Si", 0.1859, 0.0196, 0.7044], ["O", 0.8575, 0.7044, 0.7528], ["O", 0.3917, 0.6527, 0.8603], ["N", 0.8497, 0.1662, 0.6201], ["O", 0.7278, 0.5385, 0.8288], ["O", 0.1301, 0.4503, 0.7979], ["N", 0.6613, 0.8421, 0.9639], ["La", 0.661, 0.1383, 0.6497], ["Si", 0.4248, 0.5255, 0.845], ["Si", 0.2893, 0.2325, 0.8249], ["O", 0.1687, 0.8796, 0.6193], ["Si", 0.9973, 0.3216, 0.9471], ["O", 0.34, 0.9121, 0.6581], ["Si", 0.4689, 0.7662, 0.7031], ["Si", 0.8168, 0.2729, 0.8455], ["O", 0.807, 0.7791, 0.8019], ["Si", 0.1259, 0.7983, 0.7903], ["Si", 0.6129, 0.3623, 0.8282]]}, "definitions": "The barrier for holes is the channel's valence edge less the insulator's, and that for electrons is the insulator's conduction edge less the channel's. By our own rule, the glass's valence edge passes over one filled level for every 20 anions, which in oxides usually puts it 0.2 to 0.7 eV under the highest, and with nitrogen can put it further. Its conduction edge passes over up to as many empty levels that are spread over fewer than ten atoms.", "run_times": ["r²SCAN and HSE06 on the channel's crystal (8 atoms): 8 s on 16 vCPUs (Intel Xeon).", "melt, quench and vibrations of the glass with PET-MAD, 6 runs (111 atoms): 949 to 2,438 s each on 4 vCPUs (AMD EPYC, Intel Xeon).", "r²SCAN relaxation of the glass in the DFT code, 6 runs (111 atoms): 104 to 341 s each on 16 vCPUs (AMD EPYC, Intel Xeon).", "levels of the glass in the DFT code, once with HSE06 and twice with dielectric-dependent PBE0, 6 runs (111 atoms): 205 to 1,278 s each on 16 vCPUs (AMD EPYC, Intel Xeon).", "melt and quench of the insulator on the channel with PET-MAD, 10 runs (287 atoms): 772 to 1,752 s each on 16 vCPUs (AMD EPYC, Intel Xeon).", "r²SCAN relaxation of the stack in the DFT code, 10 runs (383 atoms): 191 to 485 s each on 16 vCPUs (AMD EPYC, Intel Xeon)."]}